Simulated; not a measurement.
{"formula": "LiSr2RuO6", "space_group": "P2_1/c", "property": "orbital make-up of the electronic states", "method": {"name": "r²SCAN, with Löwdin's projections of the states", "program": "our DFT code", "known_error": "In our tests on 61 crystals, our DFT code and VASP agreed within 0.05 eV on a centre and 1 point on a share nine times in ten, but another choice of orbitals often changes a share by 10 to 60% of itself, and typically moves a centre by 0.1 eV, or by 0.3 for an early metal's d and 0.7 for a metal's p."}, "notes": ["Our DFT code projects the states on free atoms' orbitals, made orthogonal by Löwdin's method, and our own script averages over energy, so counts and shares are approximate.", "A shell's centre is the mean energy of the middle 80% of its filled states, over all its element's atoms, and its marks are the means around their 10% and 90% points. Its count includes its share of the bonds, so a formally empty shell has one too.", "What a shell has below the lowest energy that is counted, as in the 2s bands of N, O and F, is left out, so its count can be short.", "Energies are from the Fermi level, and states are counted down to −12 eV. A shell may have gaps between its marks, so its centre is a mean and needn't be a level. Weight in a distant band can pull a mark far out, and the centre too.", "Densities of states are of both spins, and are converged to about 5%, except beside narrow peaks and in dips. Those at the Fermi level are averaged over about 0.1 eV, so beside a steep edge they take in its tail.", "The rest of the states lies in shells that aren't named, such as most elements' outer s, or in no orbital, as between the atoms. Most metals' empty p shells aren't projected on, so their neighbours' counts and shares take in part of that weight.", "The empty d shell of Sr is projected on for the shares, and not for the counts.", "The d shell of Sr is wide enough to take in part of the neighbours' states, so its weight at the Fermi level can be too high.", "The remaining notes are on the crystal's structure and ground state.", "Without a U, r²SCAN can turn an insulating oxide or halide with moments into a metal.", "r²SCAN can give a metal moments that are too large, or that the real one lacks, and can choose the wrong order."], "caution": "The crystal's structure or ground state is in some doubt; see the notes after the results.", "structure": {"cell": {"a": 5.56, "b": 5.507, "c": 9.551, "beta": 125.53}, "sites": [["Li", "2a", 0, 0, 0], ["Sr", "4e", 0.2501, 0.0065, 0.7493], ["Ru", "2d", 0.5, 0, 0.5], ["O", "4e", 0.2199, 0.0011, 0.2608], ["O", "4e", 0.2741, 0.7307, 0.0212], ["O", "4e", 0.2923, 0.2503, 0.0208]], "relaxed_in": "r²SCAN", "starting_structure": "a calculated one from the Alexandria database"}, "values": {"filled_shells": {"Ru 4d": {"electrons_per_atom": 5.3, "centre_eV": -5.75, "lower_mark_eV": -6.3, "upper_mark_eV": -2.7}, "O 2p": {"electrons_per_atom": 5.0, "centre_eV": -2.63, "lower_mark_eV": -5.7, "upper_mark_eV": -1.0}}, "states_at_the_fermi_level_per_eV_per_atom": 0.38, "mean_states_per_eV_per_atom_in_ranges_from_the_fermi_level": {"−1.5 to 0 eV": 0.6, "−0.3 to 0 eV": 0.27, "0 to 0.3 eV": 0.43, "0 to 1.5 eV": 0.33}, "shares_at_the_fermi_level_percent": {"O 2p": 53, "Ru 4d": 39, "Sr 4d": 4, "the rest": 4}, "states_at_the_fermi_level_per_eV_per_atom_of_its_element": {"Sr 4d": 0.073, "Ru 4d": 1.46, "O 2p": 0.33}}, "ground_state": {"method": "r²SCAN", "program": "our DFT code", "energy_above_hull_meV_per_atom": 11, "magnetic_order": "ferromagnetic"}, "notes_on_the_results": {"notes": ["Within 1.5 eV of the Fermi level the density of states, per eV and atom and averaged over about 0.1 eV, is highest (1.35) at −1.30 eV. It stays above half of that from −2.63 to −0.88 eV, which reaches beyond those 1.5 eV. Within 1.5 eV of the Fermi level it is lowest (0.000) at the upper end of that range.", "The remaining notes are on the crystal's structure and ground state.", "The ground state leaves out spin–orbit coupling, which is strong on Ru, and can change or remove the moments, and with them the order and any gap."]}, "run_times": {"this_property": ["Our DFT code, r²SCAN single point with density of states, 2 runs (20 atoms, 245 k-points, 1,296-point k-mesh for the density of states, spin-polarised): 96 s to 2.3 min each on 16 vCPUs (AMD EPYC).", "Of these, the runs added for the analysis of the shells (methods run: r²SCAN) used 37 vCPU-minutes.", "Of these, the runs added for the analysis of the Fermi level (methods run: r²SCAN) used 26 vCPU-minutes.", "A calculation may also rest on runs that weren't added for it."]}}